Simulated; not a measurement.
{"formula": "Ba3AgIn", "space_group": "Cmcm", "property": "magnetic moments under pressure", "method": {"name": "r²SCAN+rVV10, from cells of slightly less and more volume with the shape and atoms relaxed, at 0 K", "program": "dft", "known_error": "In our tests of r²SCAN on three strongly magnetic metals, the net moment's fall with pressure was within 12% of the measured one in two of them, but three times too small in YFe₂, and in 29 crystals whose d ln m/d ln V was 1 or more, another meta-GGA found no magnetic order in half, and typically differed by a factor of two in the rest."}, "notes": ["Its molecules, chains or layers are only weakly bound to one another, so the modulus, and any slope per GPa, is rough."], "caution": "The crystal's structure or ground state is in some doubt; see the notes after the results.", "structure": {"cell": {"a": 5.962, "b": 23.367, "c": 5.941}, "sites": [["Ba", "4c", 0, 0.0785, 0.25], ["Ba", "4c", 0, 0.2494, 0.25], ["Ba", "4c", 0, 0.4184, 0.25], ["Ag", "4c", 0, 0.6634, 0.25], ["In", "4c", 0, 0.8403, 0.25]], "relaxed_in": "r²SCAN+rVV10", "starting_structure": "a calculated one from the Alexandria database"}, "values": {"log_moment_slope_with_log_volume": 3.38, "hydrostatic_bulk_modulus_GPa": 17.1}, "ground_state": {"method": "r²SCAN+rVV10", "program": "dft", "energy_above_hull_meV_per_atom": 53, "magnetic_order": "antiferromagnetic"}, "notes_on_the_results": {"notes": ["With 2% less and more volume (steps of 0.02 in ln V), and the shape and atoms relaxed, in the same magnetic order, the pressure changes by +0.35 and −0.33 GPa, which is a bulk modulus of 17.1 GPa. Each 1% of volume changes a by 0.26%, b by 0.48% and c by 0.26%.", "The integral of the spin density's size, which is 0.18 μB per atom, changes by −7.36% when squeezed and by +6.17% when stretched, so d ln m/d ln V is 3.38.", "The remaining notes are on the crystal's structure and ground state.", "Only some starts reach its moments, and DFT often gives such a metal moments that the real one lacks, so this one's may not be real."]}, "run_times": {"this_property": ["r²SCAN+rVV10 relaxation in a fixed cell, 6 runs (20 atoms, 140 k-points, spin-polarised): from 93 s (1 step) to 6.2 min (4 steps) on 16 vCPUs, summing to 18 min."]}}